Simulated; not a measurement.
{"formula": "ZrCoNiSi2", "space_group": "I-4m2", "property": "relaxed structure and formation energy", "method": {"name": "r²SCAN", "program": "dft", "known_error": "On magnetic metals in our tests, it missed measured formation enthalpies by 0.08 eV per atom and volumes by 2% on average. Its competing phases and elements may have used any of our builds. Put on one zero, their energies agreed within 0.13 meV per atom in nine of ten, but about one magnetic run in fifty ended in another state."}, "notes": ["A learned potential took the relaxation's first steps, and DFT finished it. No distortion of lower symmetry was looked for, except any that an order of spins or orbitals brings, so the crystal may be unstable against one.", "The hull is built from a list of measured and predicted phases of these elements, in the same method. Most of those were relaxed by a learned potential and then loosely by DFT, which in a few left the potential's cell as it was.", "In our tests the cohesive energies of 22 transition metals missed by 0.4 eV per atom on average, and a compound carries its elements' errors in proportion.", "The states at the Fermi level are averaged over about 0.1 eV.", "Our list of phases has no other structure of this formula, so none was compared.", "r²SCAN puts the magnetic metals Cr, Fe and Co too low in energy beside many of their compounds, so one that has been made can seem unstable, most of all where that element is among its competing phases. In our tests, the formation energies of CoSb, Co₂P, Zr₂Co, HfCo₂, FeGe, FeSi and Cr₃Si lay about 0.1 to 0.2 eV per atom above measured ones, but those of Pt's alloys with Cr or Fe (CrPt₃, FePt, FePt₃ and Fe₃Pt) lay about as far below.", "r²SCAN can give a metal moments that are too large, or that the real one lacks, and can choose the wrong order."], "structure": {"cell": {"a": 3.759, "c": 9.598}, "sites": [["Zr", "2a", 0, 0, 0], ["Co", "2c", 0, 0.5, 0.25], ["Ni", "2d", 0, 0.5, 0.75], ["Si", "4e", 0, 0, 0.3778]], "relaxed_in": "r²SCAN", "before_relaxation": {"source": "a calculated one from the Alexandria database", "space_group": "I-4m2", "cell": {"a": 3.757, "c": 9.745}, "sites": [["Zr", "2a", 0, 0, 0], ["Co", "2c", 0, 0.5, 0.25], ["Ni", "2d", 0, 0.5, 0.75], ["Si", "4e", 0, 0, 0.3798]]}}, "values": {"formation_energy_eV_per_atom": -0.796, "energy_above_hull_meV_per_atom": 0, "cohesive_energy_eV_per_atom": 5.68, "band_gap_eV": 0.0, "states_at_fermi_level_per_eV_per_atom": 0.36, "unenhanced_sommerfeld_coefficient_mJ_per_K2_per_mol_of_atoms": 0.86, "density_g_per_cm3": 6.49, "volume_Å3_per_atom": 13.56, "magnetic_order": "antiferromagnetic", "kind_of_order_is_decided_in_this_method": true, "net_moment_μB_per_formula_unit": 0.0, "dimensions_of_bonding": 3, "is_polar": false, "nearest_neighbours_Å": {"Co–Si": 2.24, "Ni–Si": 2.24, "Zr–Si": 2.91}, "neighbours": {"Zr": "8 Si at 2.91 Å, 4 Co at 3.05 Å, 4 Ni at 3.05 Å and 4 Zr at 3.76 Å [2 more Si at 3.63 Å]", "Co": "4 Si at 2.24 Å, 4 Ni at 2.66 Å and 4 Zr at 3.05 Å [distorted cuboctahedron]", "Ni": "4 Si at 2.24 Å, 4 Co at 2.66 Å and 4 Zr at 3.05 Å [distorted cuboctahedron]", "Si": "2 Co at 2.24 Å, 2 Ni at 2.24 Å, 1 Si at 2.35 Å and 4 Zr at 2.91 Å"}, "shortest_distances_of_other_pairs_Å": {"Co–Co": 3.76, "Ni–Ni": 3.76}, "lowest_mixture_of_other_formulas": [{"formula": "ZrCo2Si2", "space_group": "I4/mmm", "share_of_atoms": 0.5, "formation_energy_eV_per_atom": -0.744, "structure_is_from": "the Materials Project"}, {"formula": "ZrNi2Si2", "space_group": "I4/mmm", "share_of_atoms": 0.5, "formation_energy_eV_per_atom": -0.844, "structure_is_from": "the Materials Project"}], "energy_above_that_mixture_meV_per_atom": -1}, "notes_on_the_results": {"notes": ["The formation energy is relative to ω-Zr (lower in r²SCAN than its usual form), ferromagnetic fcc Co (lower in r²SCAN than its usual form), ferromagnetic fcc Ni and diamond Si."]}, "run_times": {"relaxation_and_ground_state": ["The learned potential PET-OMat, first guess at the structure, which DFT may not use (5 atoms): 9 s on 4 vCPUs (AMD EPYC).", "r²SCAN single point, 8 runs: from 7 s (5 atoms, 800 k-points, light settings) to 28 s (5 atoms, 1,600 k-points, spin-polarised) on 4 vCPUs (AMD EPYC), summing to 2.2 min.", "r²SCAN single point, 6 runs (spin-polarised): from 15 s (10 atoms, 400 k-points, light settings) to 36 s (20 atoms, 256 k-points, light settings) on 16 vCPUs (AMD EPYC), summing to 2.4 min.", "r²SCAN relaxation (5 atoms, 576 k-points, spin-polarised, 6 steps): 32 s on 4 vCPUs (AMD EPYC).", "r²SCAN relaxation (10 atoms, 300 k-points, spin-polarised, 5 steps): 20 s on 16 vCPUs (AMD EPYC).", "r²SCAN single point with band energies (20 atoms, 400 k-points, bands at 100 k-points, spin-polarised): 60 s on 16 vCPUs (AMD EPYC).", "Together these used 71 vCPU-minutes."]}}